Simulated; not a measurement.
{"material": "amorphous Si₅₅K₃₀B₁₅ oxide", "nominal_atomic_percent": {"B": 6.06, "K": 12.12, "O": 59.6, "Si": 22.22}, "how_its_cells_were_made": "The learned potential PET-MAD-S 1.6 cooled 6 melts of about 99 atoms (starting temperature 4200 to 4500 K) at 120 K/ps, with its pressure corrected to DFT's, to 45% of their starting temperature, and then to 300 K in a few ps. VASP, in r²SCAN+rVV10 without spin, then relaxed each glass's atoms and volume at 0 K. Springs kept the hot anions from pairing. So fast a quench leaves more disorder than a real glass has, and the composition may really crystallise or unmix.", "cell": "Number 2 of 6. One cell's values scatter about the glass's.", "atoms_in_the_cell": {"B": 6, "K": 12, "O": 59, "Si": 22}, "structure": {"method": "A learned potential's quench, last relaxed in r²SCAN+rVV10 by our DFT code.", "cubic_cell_side_angstrom": 11.51, "positions_angstrom": {"B": [[7.4, 5.62, 6.91], [10.29, 1.48, 0.96], [10.48, 8.87, 6.73], [1.68, 5.78, 5.97], [2.41, 0.83, 2.09], [6.83, 2.83, 2.02]], "K": [[5.6, 5.9, 9.73], [2.26, 7.63, 9.3], [2.44, 2.74, 7.31], [4.42, 4.96, 4.53], [10.44, 9.25, 3.07], [10.34, 9.74, 10.97], [8.6, 5.85, 1.58], [7.28, 8.33, 4.03], [7.72, 11.32, 5.95], [0.32, 2.52, 4.66], [5.6, 0.69, 11.35], [2.18, 7.05, 2.29]], "O": [[6.0, 9.75, 1.64], [6.63, 8.82, 6.88], [2.91, 2.06, 2.35], [5.9, 10.03, 9.09], [4.57, 7.83, 8.29], [4.65, 7.8, 2.9], [10.87, 7.98, 7.9], [8.26, 8.86, 8.96], [8.43, 8.43, 1.5], [9.24, 0.69, 8.14], [9.12, 1.72, 3.85], [11.12, 3.09, 9.81], [3.55, 9.24, 0.86], [7.53, 3.67, 2.98], [5.4, 2.86, 2.34], [7.65, 10.32, 11.16], [9.17, 3.39, 8.21], [10.26, 5.85, 6.33], [1.81, 9.28, 4.14], [7.39, 2.78, 5.5], [7.73, 6.59, 7.84], [9.78, 0.44, 1.66], [9.52, 6.72, 3.8], [3.28, 4.56, 1.7], [1.97, 6.96, 5.23], [0.07, 1.26, 6.87], [3.97, 3.03, 0.01], [9.08, 8.5, 6.38], [1.77, 1.55, 9.96], [8.2, 10.78, 3.46], [1.93, 4.59, 5.51], [9.53, 4.15, 4.6], [8.15, 1.96, 10.2], [2.79, 11.38, 5.42], [3.14, 5.58, 10.61], [4.83, 2.94, 6.38], [10.67, 5.57, 8.91], [6.94, 1.99, 7.86], [1.42, 3.68, 0.03], [1.7, 0.22, 3.11], [0.91, 9.44, 1.02], [7.29, 1.43, 1.99], [0.01, 1.4, 0.36], [10.49, 10.27, 6.98], [9.59, 2.67, 0.83], [6.68, 4.57, 7.36], [0.04, 11.28, 9.11], [2.09, 9.21, 6.77], [2.17, 10.36, 10.35], [2.64, 0.17, 0.93], [7.75, 5.78, 5.59], [2.54, 0.0, 8.06], [7.05, 3.43, 0.65], [4.53, 10.23, 6.92], [11.32, 8.51, 5.6], [1.15, 6.07, 7.27], [8.96, 4.44, 10.59], [3.99, 10.41, 3.19], [6.61, 8.19, 11.02]], "Si": [[6.34, 3.06, 6.73], [1.4, 8.46, 5.5], [10.78, 0.18, 7.67], [8.36, 3.1, 4.25], [11.1, 6.41, 7.57], [5.29, 9.11, 7.82], [2.92, 4.36, 0.03], [4.0, 3.07, 1.67], [2.6, 10.68, 3.96], [10.02, 4.18, 9.35], [8.4, 1.99, 8.57], [8.0, 8.17, 7.49], [7.08, 9.36, 9.96], [0.7, 2.45, 10.81], [4.55, 9.19, 2.19], [2.21, 10.12, 0.49], [8.38, 3.09, 11.35], [9.33, 5.75, 5.0], [8.5, 0.63, 2.76], [2.97, 10.59, 6.81], [7.23, 9.12, 0.8], [1.61, 0.03, 9.39]]}}, "density": {"method": "The volume that VASP's r²SCAN+rVV10 gave after the learned potential's quench.", "known_error": "It was 4% from the measured density (root mean square) in 45 oxide glasses and dense films.", "g_per_cm3": 2.28}, "thermal_conductivity": {"method": "Calculated by the harmonic theory of Allen and Feldman, in r²SCAN+rVV10 without spin, by our plane-wave PAW DFT code. That relaxed the cell's atoms again at its volume, to 0.003 eV/Å, and found its force constants by perturbation theory, at 500 eV and Γ. They were interpolated to 4×4×4 wavevectors, with the long-ranged forces of the Born charges. A mode's diffusivity sums its couplings to the others by the heat flux, and we gave that sum's delta function a Gaussian's standard deviation of 1.4 meV, which is four spacings of the lower half of the modes. The modes have Bose–Einstein statistics, and the structure is frozen at every temperature. Anharmonicity, the long free paths of sound waves, any electrons' heat and a film's interfaces are left out.", "known_error": "It usually reads low, and it failed its check on films. For about 55 bulk oxide glasses at room temperature, it gave a median 0.8 of the measured value, and 0.65 to 1.1 for eight in ten. About a quarter of those were measured as diffusivities, which we multiplied by our own heat capacities. For 19 oxide and nitride films the median was 0.8 too, but that range was 0.5 to 1.6, and it predicted the changes between one laboratory's films no better than assuming none. In–Zn and In–Ga–Zn oxides read 0.45 to 0.75, and no oxide of Hf or Zr could be checked. Other temperatures are nearly unchecked, and the cold values can be much lower still, as Si₃N₄'s was at 100 K.", "at_300_k_w_per_m_k": 0.565, "along_x_y_and_z_at_300_k_w_per_m_k": [0.554, 0.481, 0.66], "by_temperature_w_per_m_k": {"100 K": 0.325, "150 K": 0.419, "200 K": 0.483, "250 K": 0.529, "300 K": 0.565, "400 K": 0.616, "500 K": 0.649, "600 K": 0.671}}, "dielectric_response": {"method": "Perturbation theory in r²SCAN+rVV10 by our DFT code, on a shifted 2×2×2 mesh, with the ions' part from the harmonic modes at Γ. One soft mode can dominate that part in a cell.", "known_error": "These weren't themselves checked against measurements. In 356 oxide cells both constants were a median 2% above those of a method in VASP, whose static constant erred by about 25% against measured oxides. That one was 1.6 to 1.8 times too high for five of nine films with much La or Zr, and only 0.4 to 0.6 of the four highest measured constants, those of Nb₂O₅, SrTa₂O₆, LaLuO₃ and a bismuth borate.", "electronic_dielectric_constant": 2.2, "static_dielectric_constant": 5.76, "mean_born_charges_e": {"B": 2.21, "K": 1.18, "O": -1.58, "Si": 2.98}}, "run_times": ["r²SCAN+rVV10 relaxation, perturbation theory with a field and Allen–Feldman sums in our DFT code (99 atoms): 481 s on 16 vCPUs (AMD EPYC)."]}